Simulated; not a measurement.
{"molecule": "ZrCp(OH)3", "what": "The cross section and rate for the ionisation of (cyclopentadienyl)trihydroxozirconium by electrons, with its polarisability, in the gas", "formula": "C5H8O3Zr", "ligands": {"Cp": "cyclopentadienyl", "OH": "hydroxo"}, "about": "Each species is calculated as one molecule in vacuum, in its lowest form found. Molecules are chosen to fill series, and some have never been made.", "series": ["The ions of MCp(OH)3, in the gas", "The ions of Zr(OH)3X, in the gas", "The ions of ZrCpX3, in the gas", "The ions of ZrCp(OH)ₙ, in the gas"], "method": {"structure": "The lowest form found of the neutral, a singlet, from starts that the learned potential OrbMol-v2 proposed. It was relaxed in ωB97X-D3(BJ), in PySCF.", "cross_section": "The binary-encounter-Bethe (BEB) model of Kim and Rudd (Phys. Rev. A 50, 3954), a formula with no fitted constant, on the binding and kinetic energies of Hartree–Fock orbitals from PySCF 2.15.1. Those are in def2-TZVP. The level with the largest share (99%) of the orbital that ωB97X-D3(BJ)'s ion lacks is moved to ωB97M-V's vertical ionisation energy, as is any that lies above that, and the others keep Hartree–Fock's energies, which are often too deep. The rates depend strongly on those levels, so they're rougher than the peak. It's the total over all the ions that a collision gives, but leaves out excitation followed by autoionisation. Orbitals of like energies are listed together. Atoms beyond Ne have that basis uncontracted, and SBKJC core potentials, after Huo and Kim (Chem. Phys. Lett. 319, 576). Ionisation from those cores is left out.", "on_G₀W₀'s_levels": "The same sum, on ωB97X-D3(BJ)'s orbitals in that basis, with their binding energies from PySCF's G₀W₀ (density-fitted, by analytic continuation), and with no level moved. Each estimates a band of the photoelectron spectrum, without spin–orbit coupling, though beyond about 20 eV a real band often breaks up into satellites. Levels that DFT puts deeper than 40 eV only keep DFT's energies, and are marked so. A level's make-up is Löwdin's, in the free atoms' orbitals.", "dipole_and_polarisability": "ωB97M-V without its VV10 term, in PySCF, with all electrons in x2c-TZVPPall and diffuse functions. The polarisability is the electronic part alone, from the dipole in small static fields."}, "checks_against_measurements": ["On 1 measured peak cross section of a transition metal's compound, BEB on Hartree–Fock's levels is off by 0.30 Å² (2.0%), but that is too few to judge. BEB on G₀W₀'s levels is off by 9.7%.", "The rates, and the cross sections away from the peak, aren't checked.", "On 23 measured first photoelectron bands of transition metals' compounds (mostly closed shells), G₀W₀ is off by a mean of 0.25 eV (2.6%) and at most 0.7 eV, which passes the limit of 5% that was set beforehand. Their deeper levels aren't checked.", "On 16 measured polarisabilities (of hydrides, halides, three metallocenes and OsO4), ωB97M-V is off by a mean of 0.31 Å³ (3.6%), which passes the limit of 6% that was set beforehand, as do its trends. It had no case like this one, so this counts as unchecked."], "vertical_ionisation_energy_eV": {"ωB97M-V": 9.08, "PBE0-D3(BJ)": 8.95, "r²SCAN-D4": 8.75, "B2GP-PLYP-D3(BJ)": 9.09}, "Hartree–Fock_orbitals_[binding_eV,kinetic_eV,electrons]": [[9.4, 31.4, 4, "moved to the ionisation energy"], [12.5, 59.1, 6], [13.6, 53.6, 6], [14.7, 36.7, 4], [14.9, 28.0, 2], [15.4, 34.4, 4], [17.6, 53.7, 6], [19.6, 26.0, 2], [20.5, 35.7, 4], [26.6, 41.3, 4], [32.2, 39.9, 2], [34.0, 73.1, 6], [42.0, 41.5, 6], [68.9, 27.7, 2], [306.1, 435.9, 10], [558.2, 794.4, 6]], "BEB_cross_section_Å²": {"10 eV": 0.311, "12 eV": 1.0, "15 eV": 2.52, "20 eV": 6.32, "30 eV": 12.3, "50 eV": 17.7, "70 eV": 19.3, "100 eV": 19.3, "200 eV": 15.9, "500 eV": 9.6, "1000 eV": 5.89}, "its_peak": {"eV": 82, "Å²": 19.5}, "BEB_rate_coefficient_for_Maxwellian_electrons_m³_per_s": {"kT = 2 eV": {"value": 5.3e-16, "with_the_methods'_highest_and_lowest_ionisation_energies": [5.2e-16, 6.4e-16]}, "kT = 3 eV": {"value": 3.9e-15, "with_the_methods'_highest_and_lowest_ionisation_energies": [3.8e-15, 4.3e-15]}, "kT = 5 eV": {"value": 2.4e-14, "with_the_methods'_highest_and_lowest_ionisation_energies": [2.4e-14, 2.6e-14]}, "kT = 10 eV": {"value": 1.3e-13, "with_the_methods'_highest_and_lowest_ionisation_energies": [1.3e-13, 1.3e-13]}}, "on_G₀W₀'s_levels": {"G₀W₀_levels_[binding_eV,kinetic_eV,electrons,make-up]": [[9.1, 36.0, 4, "80% C 2p"], [10.7, 62.1, 2, "99% O 2p"], [10.9, 57.7, 4, "90% O 2p"], [11.8, 53.8, 4, "82% O 2p"], [11.9, 52.6, 2, "79% O 2p"], [13.4, 37.2, 4, "78% C 2p"], [13.5, 30.1, 2, "84% C 2p"], [14.0, 35.3, 4, "70% C 2p, 26% H 1s"], [16.0, 55.0, 6, "66% O 2p"], [17.8, 26.3, 2, "56% C 2p, 30% H 1s"], [18.3, 36.5, 4, "49% C 2p, 25% C 2s"], [22.8, 42.1, 4, "55% C 2s, 29% C 2p"], [27.2, 40.9, 2, "61% C 2s, 23% C 2p"], [29.2, 74.1, 6, "70% O 2s"], [37.0, 40.7, 6, "92% Zr 4p"], [60.6, 27.8, 2, "96% Zr 4s", "DFT's"], [280.0, 435.4, 10, "99% C 1s", "DFT's"], [521.9, 793.8, 6, "100% O 1s", "DFT's"]], "BEB_cross_section_Å²": {"10 eV": 0.26, "12 eV": 1.18, "15 eV": 3.66, "20 eV": 8.39, "30 eV": 15.2, "50 eV": 21.2, "70 eV": 22.7, "100 eV": 22.4, "200 eV": 18.2, "500 eV": 10.9, "1000 eV": 6.68}, "its_peak": {"eV": 79, "Å²": 22.8}, "BEB_rate_coefficient_for_Maxwellian_electrons_m³_per_s": {"kT = 2 eV": 6.5e-16, "kT = 3 eV": 5e-15, "kT = 5 eV": 3.1e-14, "kT = 10 eV": 1.6e-13}, "agreement": "Its first level, at 9.13 eV, is within 1% of ωB97M-V's vertical ionisation energy. Its peak is 17% above that on Hartree–Fock's levels, and its rate at kT = 3 eV is 29% above theirs."}, "in_ωB97M-V": {"dipole_moment_D": 2.49, "mean_polarisability_Å³": 15.2}, "atoms_in_ωB97X-D3(BJ)_Å": "Zr 0.000 0.000 0.000; C 0.770 2.033 -1.272; C -0.367 2.445 -0.530; C -1.494 1.754 -1.033; C -1.057 0.921 -2.099; C 0.338 1.100 -2.250; H 1.796 2.368 -1.114; H -0.367 3.148 0.303; H -2.515 1.834 -0.659; H -1.685 0.251 -2.686; H 0.974 0.590 -2.972; O 1.411 -1.221 -0.554; H 2.084 -1.525 -1.161; O 0.525 0.616 1.771; H 0.712 1.307 2.404; O -1.574 -1.114 0.279; H -2.492 -1.313 0.108", "run_times": ["ωB97X-D3(BJ) relaxations of a neutral species, with its vibrations, and its single points in four functionals and with spin–orbit coupling, and its ions at that structure, its Hartree–Fock orbitals and its dipole in small fields, in PySCF (17 atoms): 1,214 s on 8 vCPUs (Intel Xeon).", "ωB97X-D3(BJ) single points of a neutral and its cation, with the neutral's Hartree–Fock orbitals and G0W0 levels, in PySCF (17 atoms): 167 s on 8 vCPUs (Intel Xeon)."]}